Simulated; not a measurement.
{"formula": "CaPt2B", "space_group": "P6_222", "property": "relaxed structure and formation energy", "method": {"name": "r²SCAN", "program": "our DFT code", "known_error": "On alloys and other crystals with few anions or none in our tests, it missed measured formation enthalpies by 0.05 eV per atom and volumes by 1.5% on average. Its competing phases and elements may have used any of our builds. Put on one zero, their energies agreed within 0.13 meV per atom in nine of ten, but about one magnetic run in fifty ended in another state."}, "notes": ["A learned potential took the relaxation's first steps, and DFT finished it. No distortion of lower symmetry was looked for, except any that an order of spins or orbitals brings, so the crystal may be unstable against one.", "The values with spin–orbit coupling rest on a further run, with no atom moved. All the others leave it out. In our tests on six compounds, our DFT code and VASP differed by 0.01 eV per atom on average in the coupling's effect on the formation energy.", "The hull is built from a list of measured and predicted phases of these elements, in the same method. Most of those were relaxed by a learned potential and then loosely by DFT, which in a few left the potential's cell as it was.", "In our tests the cohesive energies of 22 transition metals missed by 0.4 eV per atom on average, and a compound carries its elements' errors in proportion.", "The states at the Fermi level are averaged over about 0.1 eV.", "The formation energy is relative to fcc Ca, fcc Pt and α-rhombohedral B.", "Our list of phases has no other structure of this formula, so none was compared."], "values": {"formation_energy_eV_per_atom": -0.874, "energy_above_hull_meV_per_atom": 0, "cohesive_energy_eV_per_atom": 5.78, "band_gap_eV": 0.0, "states_at_fermi_level_per_eV_per_atom": 0.41, "unenhanced_sommerfeld_coefficient_mJ_per_K2_per_mol_of_atoms": 0.96, "density_g_per_cm3": 11.26, "volume_Å3_per_atom": 16.26, "magnetic_order": "none", "formation_energy_with_spin_orbit_eV_per_atom": -0.84, "band_gap_with_spin_orbit_eV": 0.0, "states_at_fermi_level_with_spin_orbit_per_eV_per_atom": 0.41, "dimensions_of_bonding": 3, "is_polar": false, "nearest_neighbours_Å": {"Pt–B": 2.1, "Ca–Pt": 3.01}, "neighbours": {"Ca": "10 Pt (4 at 3.01, 4 at 3.08 and 2 at 3.37 Å) and 4 B at 3.01 Å", "Pt": "2 B at 2.10 Å (124° apart), 3 Pt (1 at 2.78 and 2 at 2.85 Å) and 5 Ca (2 at 3.01, 2 at 3.08 and 1 at 3.37 Å)", "B": "4 Pt at 2.10 Å and 4 Ca at 3.01 Å"}, "shortest_distances_of_other_pairs_Å": {"Ca–Ca": 3.71}, "lowest_mixture_of_other_formulas": [{"formula": "Ca3Pt7B2", "space_group": "R-3m", "share_of_atoms": 0.6, "formation_energy_eV_per_atom": -0.917, "structure_is_by_analogy": true}, {"formula": "CaPt2", "space_group": "Fd-3m", "share_of_atoms": 0.225, "formation_energy_eV_per_atom": -1.024, "structure_is_from": "the Materials Project"}, {"formula": "CaB6", "space_group": "Pm-3m", "share_of_atoms": 0.175, "formation_energy_eV_per_atom": -0.477, "structure_is_from": "the Materials Project"}], "energy_above_that_mixture_meV_per_atom": -9}, "structure": {"cell": {"a": 5.491, "c": 7.472}, "sites": [["Ca", "3c", 0.5, 0, 0], ["Pt", "6i", 0.1462, 0.2924, 0], ["B", "3d", 0.5, 0, 0.5]], "relaxed_in": "r²SCAN", "before_relaxation": {"source": "a calculated one, made by putting other elements into a structure from the Materials Project or the Crystallography Open Database and relaxing it with the learned potential PET-OMat", "space_group": "P6_222", "cell": {"a": 5.55, "c": 7.465}, "sites": [["Ca", "3c", 0.5, 0, 0], ["Pt", "6i", 0.1457, 0.2914, 0], ["B", "3d", 0.5, 0, 0.5]]}}, "notes_on_the_results": {"notes": ["The relaxed crystal is itself among the listed phases, one from OQMD.", "No lower state came from starting with parallel spins."]}, "run_times": {"relaxation_and_ground_state": ["The learned potential PET-MAD, first guess at the structure, which DFT may not use (12 atoms): 10 s on 4 vCPUs (AMD EPYC).", "Our DFT code, r²SCAN single point, 5 runs (12 atoms): from 9 s (245 k-points, light settings) to 18 s (567 k-points) on 4 vCPUs (AMD EPYC), summing to 72 s.", "Our DFT code, r²SCAN relaxation (12 atoms, 245 k-points, 5 steps): 9 s on 16 vCPUs (AMD EPYC).", "Our DFT code, r²SCAN single point with band energies (12 atoms, 294 k-points, bands at 109 k-points): 18 s on 16 vCPUs (AMD EPYC).", "Our DFT code, r²SCAN single point with density of states (12 atoms, 108 k-points, 864-point k-mesh for the density of states): 26 s on 4 vCPUs (AMD EPYC).", "Our DFT code, r²SCAN+SOC single point with density of states (12 atoms, 108 k-points, 864-point k-mesh for the density of states): 28 s on 16 vCPUs (AMD EPYC).", "Together these used 22 vCPU-minutes."]}}